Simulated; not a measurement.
{"formula": "CdS", "space_group": "F-43m", "property": "the elastic constants, and the bulk, shear and Young's moduli", "method": {"name": "small strains, starting from the crystal as relaxed in rev-vdW-DF2", "program": "VASP 6.6.1", "run_in": "rev-vdW-DF2", "as_run": ["VASP strained the relaxed crystal, in rev-vdW-DF2."], "in_general": "The cell is strained slightly along each independent direction, its atoms are relaxed, and the elastic constants are read from the stresses, in the ground state's own method and magnetic order. The moduli are Hill's means for a dense polycrystal at 0 K. They say how a perfect crystal gives at first, and nothing of when it yields or breaks. Our DFT code, VASP or ABINIT gives the forces and stresses, and our own scripts fit the constants to them. Outside our DFT code they also relax the atoms, and they correct VASP's stress for its cutoff."}, "notes": ["VASP strained the relaxed crystal, in rev-vdW-DF2."], "values": {"bulk_modulus_in_GPa": 57, "shear_modulus_in_GPa": 16, "Young's_modulus_in_GPa": 44}, "structure": {"cell": {"a": 5.879}, "sites": [["Cd", "4a", 0, 0, 0], ["S", "4c", 0.25, 0.25, 0.25]], "relaxed_in": "rev-vdW-DF2", "starting_structure": "a measured one from the Crystallography Open Database"}, "notes_on_the_results": {"notes": ["Elastic constants in GPa (atoms relaxed under strains of about 1%): C₁₁ = 68.7, C₁₂ = 51.3, C₄₄ = 24.4.", "A polycrystal, by Hill's mean: bulk modulus 57.1 GPa, shear modulus 16.2 GPa, Young's modulus 44.3 GPa, Poisson's ratio 0.37."]}, "run_times": {"this_calculation": ["The learned potential PET-OMat, finite-difference Hessian to precondition DFT's relaxation, 2 runs (2 atoms): 9 to 10 s each on 4 vCPUs (AMD EPYC).", "VASP, rev-vdW-DF2 relaxation in a fixed cell for the elastic constants, 2 runs (2 atoms, 1,024 k-points): 44 s (2 steps) and 67 s (3 steps) on 16 vCPUs (AMD EPYC).", "Together these used 31 vCPU-minutes."]}}